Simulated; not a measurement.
{"formula": "Y2Cu3AgAl4", "space_group": "P-4m2", "property": "electric field gradients and quadrupole couplings", "method": {"name": "r²SCAN", "program": "dft", "known_error": "In our tests on 74 crystals, 83 quadrupole couplings of various elements lay typically 10% from the measured ones, and within 25% four times in five, though small ones can be far off."}, "notes": ["The gradients are for atoms at rest. Vzz is the tensor's principal value of largest size. A coupling is the size of eQVzz/h, for the isotope's tabulated quadrupole moment Q (Stone, IAEA, INDC(NDS)-0833, 2021). A site's number counts its element's sites in the structure's order.", "At Y, Ag, Al1, Al2 and Al3, a coarser mesh of k-points may change the gradient by up to a quarter, or by 0.04 × 10²¹ V/m² where it is small."], "values": {"sites": {"Y": {"Vzz_1e21_V_per_m2": 3.25, "asymmetry": 0.01}, "Cu1": {"Vzz_1e21_V_per_m2": -1.49, "asymmetry": 0.0, "Vzz_axis": "along c", "isotope": "63Cu", "quadrupole_coupling_size_MHz": 7.93, "highest_NQR_line_MHz": 3.97}, "Cu2": {"Vzz_1e21_V_per_m2": 1.85, "asymmetry": 0.0, "Vzz_axis": "along c (towards a neighbouring Al)", "isotope": "63Cu", "quadrupole_coupling_size_MHz": 9.86, "highest_NQR_line_MHz": 4.93}, "Ag": {"Vzz_1e21_V_per_m2": -3.46, "asymmetry": 0.0}, "Al1": {"Vzz_1e21_V_per_m2": -0.58, "asymmetry": 0.0, "isotope": "27Al", "quadrupole_coupling_size_MHz": 2.07, "highest_NQR_line_MHz": 0.622}, "Al2": {"Vzz_1e21_V_per_m2": -0.61, "asymmetry": 0.0, "isotope": "27Al", "quadrupole_coupling_size_MHz": 2.15, "highest_NQR_line_MHz": 0.646}, "Al3": {"Vzz_1e21_V_per_m2": -0.05, "asymmetry": 0.43, "isotope": "27Al", "quadrupole_coupling_size_MHz": 0.182, "highest_NQR_line_MHz": 0.053}}}, "structure": {"cell": {"a": 4.151, "c": 10.274}, "sites": [["Y", "2g", 0, 0.5, 0.2561], ["Cu", "1a", 0, 0, 0], ["Cu", "2g", 0, 0.5, 0.6292], ["Ag", "1b", 0.5, 0.5, 0], ["Al", "1c", 0.5, 0.5, 0.5], ["Al", "1d", 0, 0, 0.5], ["Al", "2g", 0, 0.5, 0.8605]], "relaxed_in": "r²SCAN", "starting_structure": "a calculated one from the Alexandria database"}, "ground_state": {"method": "r²SCAN", "program": "dft", "energy_above_hull_meV_per_atom": 50, "magnetic_order": "none"}, "notes_on_the_results": {"notes": ["By Löwdin's projections, Cu1's d orbitals hold 9.72 electrons, and dxy + dx²−y² − (dxz + dyz)/2 − dz² is +0.02, with z along the axis of Vzz; Cu2's d orbitals hold 9.69 electrons, and dxy + dx²−y² − (dxz + dyz)/2 − dz² is +0.01, with z along the axis of Vzz. These counts move charge from anions to cations, so they compare only between sites with like neighbours, and to about 0.03 electron. A positive imbalance makes Vzz more positive, but uneven p orbitals, which aren't counted, often outweigh it."]}, "run_times": {"this_property": ["r²SCAN single point with electric field gradients (10 atoms, 2,250 k-points): 38 s on 16 vCPUs (Intel Xeon).", "r²SCAN single point with electric field gradients (10 atoms, 1,024 k-points): 68 s on 4 vCPUs (Intel Xeon).", "r²SCAN single point (10 atoms, 486 k-points): 50 s on 4 vCPUs (Intel Xeon).", "Together these used 18 vCPU-minutes."]}}